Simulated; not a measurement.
{"formula": "Cu2CoGeSe4", "space_group": "Pmn2_1", "property": "effective masses", "method": {"name": "r²SCAN without spin–orbit coupling or phonons, as the bare bands' conductivity masses, averaged over each edge's carriers at 300 K", "program": "The DFT code and BoltzTraP2 26.3.1", "known_error": "We have no test on magnets, whose masses depend strongly on the functional."}, "notes": ["A carrier's mass is the harmonic mean over directions.", "The distance to the next band is the least at one k-point, among the states within 0.1 eV of the edge.", "The masses are averaged over magnetic domains.", "The moments are held in their order, which a real crystal may have lost at 300 K. Another order, even of nearly the same energy, can halve or double a heavy mass.", "The remaining notes are on the crystal's structure and ground state.", "r²SCAN can choose the wrong magnetic order, or give one to a crystal that really has none."], "caution": "Some of these results are doubtful; see the notes after them.", "values": {"electron_mass_mₑ": 2.5, "electron_masses_by_direction_mₑ": {"along c": 1.8, "along a": 2.7, "along b": 3.7}, "electron_density_of_states_mass_mₑ": 3.2, "effective_density_of_conduction_states_at_300_K_per_cm3": 1.4e+20, "distance_to_the_next_conduction_band_of_its_spin_eV": 0.0, "hole_mass_mₑ": 1.1, "hole_masses_by_direction_mₑ": {"along a": 0.48, "along c": 2.4, "along b": 4.4}, "hole_density_of_states_mass_mₑ": 2.3, "effective_density_of_valence_states_at_300_K_per_cm3": 8.5e+19, "distance_to_the_next_valence_band_of_its_spin_eV": 0.1}, "structure": {"cell": {"a": 7.801, "b": 6.772, "c": 6.475}, "sites": [["Cu", "4b", 0.2513, 0.173, 0], ["Co", "2a", 0, 0.6598, 0.011], ["Ge", "2a", 0, 0.3339, 0.5075], ["Se", "2a", 0, 0.3284, 0.1345], ["Se", "2a", 0, 0.6646, 0.6366], ["Se", "4b", 0.2495, 0.8396, 0.1311]], "relaxed_in": "r²SCAN", "starting_structure": "a calculated one from the Materials Project"}, "ground_state": {"method": "r²SCAN", "program": "dft", "energy_above_hull_meV_per_atom": 20, "magnetic_order": "antiferromagnetic"}, "notes_on_the_results": {"notes": ["The gap of these bands, 0.58 eV, is well under HSE06's, 1.34, but HSE06 can overstate the gaps of such compounds, so either may be the nearer.", "The real crystal may be a metal, without these band edges.", "The magnetic cell is twice as large as the crystal's primitive cell. That folds the bands, so the next band can be the same one, brought from another wavevector.", "The remaining notes are on the crystal's structure and ground state.", "Another structure of this formula, one from the Materials Project in space group I-4, lies 17 meV per atom below the crystal.", "Without a U, the gap in r²SCAN of a compound with moments on an open d shell can be several times too narrow."]}, "run_times": {"this_property": ["r²SCAN single point with band energies, 10 runs (32 atoms, 64 k-points, spin-polarised): from 51 s (bands at 30 k-points) to 14 min (bands at 223 k-points) on 16 vCPUs, summing to 57 min.", "BoltzTraP2, band interpolation and Boltzmann transport (32 atoms, 24 bands, 675 irreducible k-points): 16 s on 4 vCPUs (Intel Xeon).", "Together these used 15 vCPU-hours."]}}